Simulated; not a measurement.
{"formula": "RbPb3Br7", "space_group": "C2/m", "property": "relaxed structure and formation energy", "method": {"name": "r²SCAN+rVV10", "program": "dft"}, "notes": ["A learned potential took the relaxation's first steps, and DFT finished it. No distortion of lower symmetry was looked for, except any that an order of spins or orbitals brings, so the crystal may be unstable against one.", "The values with spin–orbit coupling rest on a further run, with no atom moved. All the others leave it out. In our tests on four compounds of Pb, formation energies lay 0.12 eV per atom below measured enthalpies on average without the coupling, and 0.03 below with it.", "The hull is built from a list of measured and predicted phases of these elements, in the same method. Most of those were relaxed by a learned potential and then loosely by DFT, which in a few left the potential's cell as it was.", "Without spin–orbit coupling, which lowers free atoms of Tl, Pb, Bi and Po, the cohesive energy is too high.", "A label such as Pb1 counts that element's sites, in the structure's order.", "The formation energy is relative to bcc Rb, fcc Pb and solid Br₂.", "Our list of phases has no other structure of this formula, so none was compared.", "Without spin–orbit coupling, the gap in r²SCAN+rVV10 of a halide of Tl or Pb is typically about 10% too narrow.", "With spin–orbit coupling a gap in r²SCAN+rVV10 is usually too narrow, so it needn't be nearer the real one than the gap without."], "structure": {"cell": {"a": 9.478, "b": 11.106, "c": 7.329, "beta": 106.29}, "sites": [["Rb", "2a", 0, 0, 0], ["Pb", "2b", 0, 0.5, 0], ["Pb", "4h", 0, 0.2717, 0.5], ["Br", "2c", 0, 0, 0.5], ["Br", "4i", 0.3416, 0, 0.2992], ["Br", "8j", 0.1802, 0.2938, 0.2165]], "relaxed_in": "r²SCAN+rVV10", "before_relaxation": {"source": "a calculated one from the Alexandria database", "space_group": "C2/m", "cell": {"a": 9.974, "b": 11.173, "c": 7.648, "beta": 109.8}, "sites": [["Rb", "2a", 0, 0, 0], ["Pb", "2b", 0, 0.5, 0], ["Pb", "4h", 0, 0.271, 0.5], ["Br", "2c", 0, 0, 0.5], ["Br", "4i", 0.3488, 0, 0.2804], ["Br", "8j", 0.1699, 0.2907, 0.2291]]}}, "values": {"formation_energy_eV_per_atom": -1.201, "energy_above_hull_meV_per_atom": 50, "cohesive_energy_eV_per_atom": 3.07, "band_gap_eV": 2.89, "gap_is_direct": false, "least_direct_gap_eV": 3.01, "density_g_per_cm3": 5.68, "volume_Å3_per_atom": 33.66, "magnetic_order": "none", "formation_energy_with_spin_orbit_eV_per_atom": -1.122, "band_gap_with_spin_orbit_eV": 2.41, "least_direct_gap_with_spin_orbit_eV": 2.44, "dimensions_of_bonding": 3, "is_polar": false, "nearest_neighbours_Å": {"Pb–Br": 2.98, "Rb–Br": 3.36}, "neighbours": {"Rb": "8 Br (2 at 3.36, 2 at 3.66 and 4 at 3.82 Å) [4 more Br at 4.43 Å]", "Pb1": "6 Br (2 at 2.98 and 4 at 3.03 Å) [PbBr₆ octahedron, angles 82 to 98°]", "Pb2": "7 Br at 3.02 to 3.24 Å [PbBr₇ pentagonal bipyramid]", "Br1": "2 Pb at 3.02 Å (180° apart) and 2 Rb at 3.66 Å", "Br2": "3 Pb (1 at 2.98 and 2 at 3.10 Å) and 1 Rb at 3.36 Å", "Br3": "3 Pb (1 at 3.03, 1 at 3.05 and 1 at 3.24 Å) and 1 Rb at 3.82 Å"}, "lowest_mixture_of_other_formulas": [{"formula": "RbPb2Br5", "space_group": "I4/mcm", "share_of_atoms": 0.727, "formation_energy_eV_per_atom": -1.324, "structure_is_from": "the Materials Project"}, {"formula": "PbBr2", "space_group": "Pnma", "share_of_atoms": 0.273, "formation_energy_eV_per_atom": -1.055, "structure_is_from": "the Materials Project"}], "energy_above_that_mixture_meV_per_atom": 50}, "notes_on_the_results": {"notes": ["Through its 6 Br, Pb1 shares edges with 4 Pb, and corners with 4 Pb (Pb–Br–Pb 143°). Through its 7 Br, Pb2 shares edges with 5 Pb, and corners with 3 Pb. That count leaves out Rb.", "No moments survive from a start with parallel spins.", "The band gap is indirect, from a point near k = (0.11, 0.78, −0.11) to a point near k = (0, 0.39, 0.5). The least direct gap lies at a point near k = (0, 0.42, 0.5). Here k is in the reciprocal axes of the conventional cell."], "on_the_method": {"known_error": "On compounds with a large volume per atom in our tests, it missed measured formation enthalpies by 0.06 eV per atom and volumes by 1.7% on average. Its competing phases and elements may have used any of our builds. Put on one zero, their energies agreed within 0.13 meV per atom in nine of ten, but about one magnetic run in fifty ended in another state."}}, "run_times": {"relaxation_and_ground_state": ["The learned potential PET-MAD, first guess at the structure, which DFT may not use (11 atoms): 11 s on 4 vCPUs (Intel Xeon).", "r²SCAN+rVV10 single point, 2 runs (11 atoms): 10 s (18 k-points) and 18 s (3×3×3 k-mesh, spin-polarised) on 4 vCPUs (Intel Xeon).", "r²SCAN+rVV10 single point (11 atoms, 5×5×5 k-mesh): 8 s on 16 vCPUs (Intel Xeon).", "r²SCAN+rVV10 relaxation (11 atoms, 3×3×3 k-mesh, 6 steps): 9 s on 16 vCPUs (Intel Xeon).", "r²SCAN+rVV10 single point with band energies, 2 runs (11 atoms, 24 k-points, bands at 69 k-points): 5 to 8 s each on 16 vCPUs.", "r²SCAN+rVV10+SOC single point with band energies, 2 runs (11 atoms, 18 k-points): 5 s (bands at 11 k-points) and 12 s (with a search for the band edges over many further k-points) on 16 vCPUs.", "Together these used 15 vCPU-minutes."]}}